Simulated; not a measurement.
{"formula": "KGdPo2", "space_group": "R-3m", "property": "Bader charges", "method": {"name": "r²SCAN+rVV10, with Bader's analysis of the density", "program": "our DFT code", "known_error": "In our tests on over 100 crystals, our DFT code's and VASP's mean charges of an element differed by 0.01 e in the median, and by about 0.3 e at most, in perchlorates, where our DFT code's match a calculation with all the electrons."}, "notes": ["A Bader charge is not an oxidation state: in a salt it's usually smaller, and in an alloy it also counts how the atoms share the space.", "Our own script averages the atoms' charges, and gives any maximum of the density on a bond between two like atoms of a non-metal or metalloid to those atoms.", "The values leave out spin–orbit coupling.", "The remaining notes are on the crystal's structure and ground state.", "Nearly all the compounds of Po from which the hull is built are copies of like elements' compounds, so a missing competing phase is likelier than usual.", "Without spin–orbit coupling, the gap in r²SCAN+rVV10 of a compound of Pb, Bi or Po can be far wider than the real one, as it is in PbTe and Bi₂Te₃.", "With spin–orbit coupling a gap in r²SCAN+rVV10 is usually too narrow, so it needn't be nearer the real one than the gap without.", "r²SCAN+rVV10 can choose the wrong magnetic order, or give one to a crystal that really has none."], "structure": {"cell": {"a": 4.596, "c": 24.858}, "sites": [["K", "3a", 0, 0, 0], ["Gd", "3b", 0, 0, 0.5], ["Po", "6c", 0, 0, 0.2386]], "relaxed_in": "r²SCAN+rVV10", "starting_structure": "a guess, made by putting other elements into another crystal's structure, with its cell estimated from like compounds, by learned potentials and a fit to DFT's volumes"}, "values": {"mean_charges_e": {"K": 0.78, "Gd": 1.71, "Po": -1.24}, "mean_basin_volumes_Å3": {"K": 22.7, "Gd": 19.9, "Po": 54.4}}, "ground_state": {"method": "r²SCAN+rVV10", "program": "our DFT code", "energy_above_hull_meV_per_atom": 0, "magnetic_order": "antiferromagnetic"}, "run_times": {"this_property": ["Our DFT code, r²SCAN+rVV10 single point with Bader charges (8 atoms, 128 k-points, spin-polarised): 40 s on 16 vCPUs (Intel Xeon)."]}}